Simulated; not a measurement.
{"material": "amorphous Bi₆₀Te₄₀ oxide", "family": "optical oxide films and glasses", "design": {"base": "Bi", "second": "Te", "second_percent": 40, "third": null, "third_percent": 0, "fourth": null, "fourth_percent": 0}, "nominal_atomic_percent": {"Bi": 22.22, "O": 62.96, "Te": 14.81}, "method": "One cell of this glass, which learned potentials quenched from the melt and DFT then relaxed. One cell's values scatter about the glass's. Springs kept the hot anions from pairing. So fast a quench leaves more disorder than a real glass has, and the composition may really crystallise or unmix. VASP then calculated the cells in r²SCAN+rVV10 at one k-point, without spin. A cell counts as relaxed if no force is over 0.15 eV/Å. A learned potential proposes how the ions follow a strain or a field, and directions in which it slides are pinned. That can leave one cell's modulus a fifth too high. The moduli are Voigt's averages, an upper bound. Neighbours are counted within 1.32 times the cation's usual distance to its three nearest anions, and their means are over the cations. The mean bond length averages each kind of bond's median. The formation energy is from the elements' crystals and molecules, whose runs had their own cutoff and k-meshes, with no correction. The electrons' responses are plain r²SCAN's. ε∞ and the Born charges are from our DFT code, by perturbation theory on a 3×3×3 mesh, and the ions' part of κ from its r²SCAN+rVV10 forces at one k-point. For the charges and the ions' part, our DFT code first relaxed each cell's atoms and volume again, in r²SCAN+rVV10. ε∞, the other values and any relaxed structure shown are of the cells as VASP had relaxed them. The spectrum is VASP's, of independent electrons on a 2×2×2 mesh, with the empty bands raised by HSE06's shift. Tauc's line is fitted where α is 30,000 to 200,000 per cm, and no gap is given where it ends well below the cells' lowest transitions. The index is at 633 nm, from our DFT code's ε∞, with that spectrum's dispersion.", "check_against_measurements": {"summary": "Against measurements on dense films and bulk glasses of oxides and oxynitrides, this method's mean error, and its root-mean-square error in a change, were: density 1% low and 5% (45 cases); Young's modulus 18% low and 21% (29 cases); index 1% high and 3% (34 cases); dielectric constant κ 3% low and 37% (76 cases); Tauc gap 13% low and 23% (31 cases, and 1 with no value). Over amorphous materials of all sorts, they were 1% high and 2% for 50 bond lengths, and 1% high and 13% for 53 coordination numbers. No formation energy or thermal conductivity was compared. Those cases had ε∞, the Born charges and the forces from VASP, so the index and κ with our DFT code's haven't been compared with measurements.", "properties": {"density": {"bar": "met", "least_change_taken_as_resolved": "12%"}, "Young's modulus": {"bar": "missed, with an error in a change of 21% (23% among films), against a bar of 11% and 64% for predicting no change", "least_change_taken_as_resolved": "26%"}, "refractive index": {"bar": "missed, with an error in a change of 4.1% among films, against a bar of 3.5% and 19% for predicting no change", "least_change_taken_as_resolved": "7%"}, "dielectric constant κ": {"bar": "missed, with an error in a change of 37% (45% among films), against a bar of 15% and 90% for predicting no change", "least_change_taken_as_resolved": "57%"}, "Tauc gap": {"bar": "missed, with an error in a change of 23%, against a bar of 9% and 39% for predicting no change", "least_change_taken_as_resolved": "26%"}, "mean bond length": {"bar": "missed, with an error in a change of 2.7% among films, against a bar of 2% and 22% for predicting no change", "least_change_taken_as_resolved": "4%"}, "mean coordination number": {"bar": "missed, with an error in a change of 13% (15% among films), against a bar of 10% and 69% for predicting no change", "least_change_taken_as_resolved": "17%"}}}, "atoms_in_the_cell": {"Bi": 22, "O": 63, "Te": 15}, "density_g_per_cm3": 7.231, "youngs_modulus_gpa": null, "mean_coordination": 5.081, "mean_bond_length_angstrom": 2.241, "formation_energy_ev_per_atom": -1.242, "static_dielectric_constant": 24.087, "refractive_index": 2.273, "tauc_gap_ev": 3.28, "bulk_modulus_gpa": null, "shear_modulus_gpa": null, "electronic_dielectric_constant": 4.825, "hse06_gap_between_levels_at_gamma_ev": 3.438, "failures": [], "structure_from_the_learned_potential": {"cubic_cell_side_angstrom": 12.064, "positions_angstrom": {"Bi": [[3.754, 5.536, 5.196], [0.361, 3.94, 0.273], [11.172, 1.87, 7.88], [11.733, 11.723, 4.551], [8.319, 0.448, 9.991], [8.953, 4.568, 9.997], [11.445, 7.325, 10.246], [5.565, 2.842, 3.449], [7.141, 10.107, 4.558], [1.635, 11.436, 7.713], [9.688, 10.356, 7.162], [8.376, 1.424, 5.875], [2.725, 8.887, 9.983], [1.446, 9.946, 1.824], [9.881, 10.363, 1.661], [5.903, 3.157, 11.576], [4.845, 8.566, 2.078], [7.038, 7.084, 10.323], [9.676, 1.905, 1.658], [10.988, 3.885, 4.189], [3.524, 11.362, 4.538], [2.144, 1.522, 2.139]], "O": [[8.968, 1.236, 8.064], [11.449, 4.964, 9.775], [11.507, 9.803, 3.284], [4.184, 9.458, 0.001], [9.322, 6.643, 10.61], [3.064, 11.244, 10.15], [1.052, 2.094, 11.419], [7.393, 11.434, 6.798], [1.775, 4.474, 8.577], [1.147, 1.815, 7.019], [3.735, 3.635, 4.296], [5.003, 7.429, 9.323], [1.378, 2.01, 4.237], [3.575, 9.452, 7.824], [11.713, 2.619, 1.804], [9.777, 4.999, 7.825], [2.872, 4.043, 11.107], [7.488, 5.901, 8.672], [2.705, 11.554, 0.863], [11.303, 9.747, 5.813], [11.473, 6.774, 0.335], [9.091, 8.871, 3.353], [6.337, 10.042, 2.433], [7.645, 3.869, 6.391], [9.06, 8.556, 5.953], [9.489, 11.603, 5.482], [10.846, 5.451, 2.563], [3.385, 9.71, 3.242], [1.074, 9.257, 11.472], [9.755, 5.369, 5.155], [1.8, 4.378, 5.778], [1.994, 6.676, 10.299], [4.167, 1.236, 2.96], [6.52, 6.779, 1.793], [3.083, 6.795, 7.707], [8.106, 11.743, 0.816], [5.211, 10.438, 5.603], [10.46, 2.255, 5.964], [6.464, 11.768, 9.452], [9.822, 4.38, 0.21], [7.656, 2.283, 10.655], [4.807, 3.992, 1.705], [3.813, 1.546, 11.674], [9.292, 2.843, 3.473], [5.915, 5.242, 4.22], [1.7, 10.912, 5.689], [5.782, 1.737, 6.862], [10.211, 0.09, 2.733], [6.052, 8.013, 4.226], [12.036, 6.853, 7.866], [1.952, 4.216, 1.831], [3.413, 6.32, 3.02], [11.774, 11.01, 0.669], [6.744, 2.048, 1.479], [7.064, 0.234, 3.556], [4.597, 4.371, 7.065], [4.736, 2.805, 9.461], [1.412, 11.715, 3.026], [11.546, 11.837, 7.683], [6.251, 9.389, 8.022], [6.951, 5.111, 11.152], [0.894, 9.761, 8.984], [10.501, 9.645, 10.554]], "Te": [[3.448, 5.298, 1.442], [3.169, 5.591, 9.253], [4.139, 11.399, 11.682], [9.873, 6.074, 1.085], [5.894, 3.282, 7.912], [2.681, 2.318, 10.336], [6.491, 0.069, 1.748], [10.501, 8.422, 4.608], [5.727, 11.238, 7.665], [7.091, 6.562, 3.553], [2.422, 2.584, 5.714], [8.457, 5.554, 6.568], [12.006, 5.019, 7.909], [4.783, 8.043, 7.51], [12.05, 10.683, 10.749]]}}, "structure_relaxed_by_dft": {"cubic_cell_side_angstrom": 11.997, "positions_angstrom": {"Bi": [[3.731, 5.534, 5.192], [0.391, 3.954, 0.237], [11.109, 1.864, 7.806], [11.655, 11.664, 4.552], [8.264, 0.424, 9.899], [8.883, 4.518, 9.945], [11.36, 7.305, 10.199], [5.563, 2.833, 3.469], [7.142, 10.065, 4.544], [1.634, 11.302, 7.676], [9.631, 10.301, 7.148], [8.317, 1.434, 5.768], [2.659, 8.784, 9.945], [1.42, 9.881, 1.808], [9.81, 10.292, 1.656], [5.873, 3.084, 11.57], [4.818, 8.506, 2.059], [6.98, 7.013, 10.427], [9.638, 1.9, 1.607], [10.985, 3.848, 4.114], [3.49, 11.288, 4.495], [2.131, 1.531, 2.102]], "O": [[8.915, 1.226, 7.972], [11.425, 4.942, 9.754], [11.425, 9.737, 3.279], [4.01, 9.349, 11.943], [9.257, 6.594, 10.666], [2.912, 11.164, 10.112], [0.994, 2.055, 11.314], [7.322, 11.4, 6.722], [1.825, 4.428, 8.559], [1.159, 1.782, 6.959], [3.706, 3.644, 4.253], [4.979, 7.5, 9.372], [1.379, 2.01, 4.213], [3.545, 9.438, 7.77], [11.686, 2.639, 1.84], [9.765, 5.086, 7.808], [2.841, 3.943, 11.044], [7.425, 5.871, 8.737], [2.721, 11.48, 0.887], [11.245, 9.669, 5.81], [11.429, 6.74, 0.334], [9.041, 8.777, 3.338], [6.319, 10.036, 2.381], [7.718, 3.794, 6.399], [8.997, 8.49, 5.919], [9.412, 11.494, 5.412], [10.833, 5.445, 2.54], [3.341, 9.606, 3.229], [0.977, 9.171, 11.404], [9.73, 5.355, 5.122], [1.792, 4.368, 5.768], [2.008, 6.567, 10.378], [4.171, 1.238, 2.928], [6.462, 6.706, 1.747], [3.079, 6.789, 7.783], [8.054, 11.695, 0.811], [5.176, 10.337, 5.578], [10.437, 2.202, 5.855], [6.352, 11.845, 9.334], [9.82, 4.33, 0.227], [7.657, 2.28, 10.596], [4.821, 3.974, 1.686], [3.769, 1.465, 11.551], [9.221, 2.863, 3.42], [5.911, 5.231, 4.226], [1.682, 10.8, 5.635], [5.705, 1.783, 6.687], [10.144, 0.098, 2.733], [6.042, 7.972, 4.148], [0.083, 6.805, 7.823], [1.995, 4.237, 1.809], [3.478, 6.33, 2.942], [11.701, 10.979, 0.655], [6.746, 2.071, 1.463], [7.003, 0.281, 3.54], [4.66, 4.453, 6.989], [4.604, 2.77, 9.283], [1.399, 11.657, 3.011], [11.465, 11.762, 7.599], [6.19, 9.419, 8.021], [6.952, 5.011, 11.229], [0.782, 9.674, 8.921], [10.37, 9.619, 10.526]], "Te": [[3.487, 5.286, 1.39], [3.187, 5.54, 9.286], [4.08, 11.298, 11.575], [9.832, 6.033, 1.075], [5.838, 3.248, 7.843], [2.623, 2.245, 10.23], [6.439, 0.07, 1.741], [10.454, 8.353, 4.601], [5.65, 11.222, 7.569], [7.075, 6.518, 3.492], [2.418, 2.58, 5.685], [8.448, 5.512, 6.515], [11.985, 4.986, 7.896], [4.773, 8.033, 7.545], [11.939, 10.622, 10.678]]}}, "notes_on_the_results": {"why_null": "Values of youngs_modulus_gpa, bulk_modulus_gpa and shear_modulus_gpa that aren't known to be sound are left out."}, "run_times": ["r²SCAN response to a field in our DFT code, 8 runs (97 to 100 atoms): 34 to 45 s each on one H100.", "r²SCAN+rVV10 relaxation in our DFT code, 4 runs (97 to 100 atoms): 97 to 288 s each on 8 vCPUs (AMD EPYC, Intel Xeon).", "r²SCAN+rVV10 force constants in our DFT code, along moves proposed by the learned potential PET-MAD-S 1.6, 4 runs (97 to 100 atoms): 220 to 449 s each on 8 vCPUs (AMD EPYC, Intel Xeon)."]}